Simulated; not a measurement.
{"formula": "CsK3Tl2Cl6", "space_group": "C2/m", "property": "relaxed structure and formation energy", "method": {"name": "r²SCAN+rVV10", "program": "our DFT code"}, "notes": ["A learned potential took the relaxation's first steps, and DFT finished it. No distortion of lower symmetry was looked for, except any that an order of spins or orbitals brings, so the crystal may be unstable against one.", "The values with spin–orbit coupling rest on a further run, with no atom moved. All the others leave it out. In our tests on six compounds, our DFT code and VASP differed by 0.01 eV per atom on average in the coupling's effect on the formation energy.", "The hull is built from a list of measured and predicted phases of these elements, in the same method. Most of those were relaxed by a learned potential and then loosely by DFT, which in a few left the potential's cell as it was.", "Without spin–orbit coupling, which lowers free atoms of Tl, Pb, Bi and Po, the cohesive energy is too high.", "A label such as K1 counts that element's sites, in the structure's order.", "The formation energy is relative to bcc Cs, bcc K, hcp Tl and Cl₂ molecules.", "Our list of phases has no other structure of this formula, so none was compared.", "Without spin–orbit coupling, the gap in r²SCAN+rVV10 of a halide of Tl or Pb is typically about 10% too narrow.", "With spin–orbit coupling a gap in r²SCAN+rVV10 is usually too narrow, so it needn't be nearer the real one than the gap without."], "values": {"formation_energy_eV_per_atom": -1.91, "energy_above_hull_meV_per_atom": 29, "cohesive_energy_eV_per_atom": 3.25, "band_gap_eV": 4.41, "gap_is_direct": true, "least_direct_gap_eV": 4.41, "density_g_per_cm3": 3.69, "volume_Å3_per_atom": 32.67, "magnetic_order": "none", "formation_energy_with_spin_orbit_eV_per_atom": -1.881, "band_gap_with_spin_orbit_eV": 4.17, "least_direct_gap_with_spin_orbit_eV": 4.17, "dimensions_of_bonding": 3, "is_polar": false, "nearest_neighbours_Å": {"K–Cl": 3.05, "Tl–Cl": 3.17, "Cs–Cl": 3.35}, "neighbours": {"Cs": "6 Cl at 3.35 Å [CsCl₆ octahedron, angles 84 to 96°]", "K1": "6 Cl (4 at 3.05 and 2 at 3.19 Å) [KCl₆ octahedron, angles 85 to 95°]", "K2": "6 Cl at 3.05 to 3.17 Å [KCl₆ octahedron, angles 87 to 94°]", "Tl": "6 Cl at 3.17 to 3.29 Å [TlCl₆ octahedron, angles 86 to 96°]", "Cl1": "3 K (2 at 3.16 and 1 at 3.19 Å) and 3 Tl (1 at 3.17 and 2 at 3.21 Å)", "Cl2": "3 K (1 at 3.05 and 2 at 3.17 Å), 2 Tl at 3.25 Å and 1 Cs at 3.35 Å", "Cl3": "3 K (2 at 3.05 and 1 at 3.14 Å), 1 Tl at 3.29 Å and 2 Cs at 3.35 Å"}, "lowest_mixture_of_other_formulas": [{"formula": "KCl", "space_group": "Fm-3m", "share_of_atoms": 0.5, "formation_energy_eV_per_atom": -2.288, "structure_is_from": "the Materials Project"}, {"formula": "TlCl", "space_group": "Pm-3m", "share_of_atoms": 0.333, "formation_energy_eV_per_atom": -1.214, "structure_is_from": "the Materials Project"}, {"formula": "CsCl", "space_group": "Pm-3m", "share_of_atoms": 0.167, "formation_energy_eV_per_atom": -2.341, "structure_is_from": "the Materials Project"}], "energy_above_that_mixture_meV_per_atom": 29}, "structure": {"cell": {"a": 19.821, "b": 4.481, "c": 9.128, "beta": 104.73}, "sites": [["Cs", "2a", 0, 0, 0], ["K", "2c", 0, 0, 0.5], ["K", "4i", 0.3337, 0, 0.1712], ["Tl", "4i", 0.3317, 0, 0.6661], ["Cl", "4i", 0.1663, 0, 0.585], ["Cl", "4i", 0.1745, 0, 0.0791], ["Cl", "4i", 0.4972, 0, 0.2717]], "relaxed_in": "r²SCAN+rVV10", "before_relaxation": {"source": "a calculated one from the Alexandria database", "space_group": "C2/m", "cell": {"a": 20.202, "b": 4.61, "c": 9.283, "beta": 103.76}, "sites": [["Cs", "2a", 0, 0, 0], ["K", "2c", 0, 0, 0.5], ["K", "4i", 0.3327, 0, 0.1705], ["Tl", "4i", 0.3314, 0, 0.6649], ["Cl", "4i", 0.167, 0, 0.5849], ["Cl", "4i", 0.1736, 0, 0.0809], ["Cl", "4i", 0.4973, 0, 0.2696]]}}, "notes_on_the_results": {"notes": ["Through its 6 Cl, Tl shares edges with 4 Tl. That count leaves out Cs and K.", "No moments survive from a start with parallel spins.", "The band gap is direct, at the zone-boundary point k = (1, 0, −0.5). Here k is in the reciprocal axes of the conventional cell."], "on_the_method": {"known_error": "On compounds with a large volume per atom in our tests, it missed measured formation enthalpies by 0.06 eV per atom and volumes by 1.7% on average. Its competing phases and elements may have used any of our builds. Put on one zero, their energies agreed within 0.13 meV per atom in nine of ten, but about one magnetic run in fifty ended in another state."}}, "run_times": {"relaxation_and_ground_state": ["The learned potential PET-MAD, first guess at the structure, which DFT may not use (12 atoms): 12 s on 4 vCPUs (Intel Xeon).", "Our DFT code, r²SCAN+rVV10 single point, 2 runs (12 atoms): 13 s (25 k-points) and 18 s (24 k-points, spin-polarised) on 4 vCPUs (Intel Xeon).", "Our DFT code, r²SCAN+rVV10 relaxation, 2 runs (12 atoms): 8 s (108 k-points, 2 steps) and 9 s (24 k-points, 7 steps) on 16 vCPUs (Intel Xeon).", "Our DFT code, r²SCAN+rVV10 single point with band energies (12 atoms, 24 k-points, bands at 74 k-points): 16 s on 16 vCPUs (Intel Xeon).", "Our DFT code, r²SCAN+rVV10 single point with band energies (12 atoms, 24 k-points, bands at 18 k-points): 14 s on 4 vCPUs (Intel Xeon).", "Our DFT code, r²SCAN+rVV10+SOC single point with band energies, 2 runs (12 atoms, 25 k-points): 9 s (bands at 12 k-points) and 26 s (with a search for the band edges over many further k-points) on 16 vCPUs (Intel Xeon).", "Together these used 22 vCPU-minutes."]}}